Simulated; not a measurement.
{"formula": "Y2IrAgAl4", "space_group": "Amm2", "property": "Bader charges", "method": {"name": "r²SCAN, with Bader's analysis of the density", "program": "our DFT code", "known_error": "In our tests on over 100 crystals, our DFT code's and VASP's mean charges of an element differed by 0.01 e in the median, and by about 0.3 e at most, in perchlorates, where our DFT code's match a calculation with all the electrons."}, "notes": ["Sites are numbered by element in the order of the structure's list, and are given only where an element's atoms differ by 0.05 e or more.", "A Bader charge is not an oxidation state: in a salt it's usually smaller, and in an alloy it also counts how the atoms share the space.", "Our own script averages the atoms' charges, and gives any maximum of the density on a bond between two like atoms of a non-metal or metalloid to those atoms.", "Electrons between the atoms, as in an electride, count as an atom's unless the density has a maximum there.", "The values leave out spin–orbit coupling."], "structure": {"cell": {"a": 6.953, "b": 4.27, "c": 10.383}, "sites": [["Y", "2a", 0, 0, 0], ["Y", "2b", 0.5, 0, 0.1412], ["Ir", "2a", 0, 0, 0.2796], ["Ag", "2b", 0.5, 0, 0.8585], ["Al", "4c", 0.1886, 0, 0.7154], ["Al", "4c", 0.2981, 0, 0.4244]], "relaxed_in": "r²SCAN", "starting_structure": "a calculated one from the Open Quantum Materials Database"}, "values": {"mean_charges_e": {"Y": 1.64, "Ir": -4.29, "Ag": -2.6, "Al": 0.9}, "charges_of_unlike_sites_e": {"Y1": 1.67, "Y2": 1.61, "Al1": 1.07, "Al2": 0.74}, "mean_basin_volumes_Å3": {"Y": 16.0, "Ir": 37.6, "Ag": 29.8, "Al": 13.7}}, "ground_state": {"method": "r²SCAN", "program": "our DFT code", "energy_above_hull_meV_per_atom": 61, "magnetic_order": "none"}, "run_times": {"this_property": ["Our DFT code, r²SCAN single point with Bader charges (8 atoms, 576 k-points): 39 s on 4 vCPUs (AMD EPYC)."]}}